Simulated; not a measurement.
{"formula": "Ba3Au2Sn3", "space_group": "Cmcm", "property": "Mössbauer parameters", "of": {"nucleus": "197Au"}, "method": {"name": "r²SCAN", "program": "dft", "known_error": "Those of linear gold(I) were 11 to 38% too small, and those of square-planar gold(III) up to 1.9 mm/s off, most of all where the measured one is near zero."}, "notes": ["Spin–orbit coupling is left out, which can move the gradients at and beside Au and Sn. In our tests it moved some heavy elements' by next to nothing, and Bi's in Bi₂Se₃ by over half.", "The line was fitted to shifts from −1.47 to +2.45 mm/s, so one outside that range may be further off."], "values": {"sites": {"Au": {"isomer_shift_mm_per_s": null, "quadrupole_splitting_mm_per_s": 4.24, "Vzz_1e21_V_per_m2": 39.2, "asymmetry": 0.34, "Vzz_axis": "at 88° to its shortest bond (to Sn)"}}}, "structure": {"cell": {"a": 4.731, "b": 12.77, "c": 17.853}, "sites": [["Ba", "4c", 0, 0.0691, 0.25], ["Ba", "8f", 0, 0.3546, 0.0964], ["Au", "8f", 0, 0.3529, 0.623], ["Sn", "4c", 0, 0.7802, 0.25], ["Sn", "8f", 0, 0.0829, 0.0523]], "relaxed_in": "r²SCAN", "starting_structure": "a calculated one from the Alexandria database"}, "ground_state": {"method": "r²SCAN", "program": "dft", "energy_above_hull_meV_per_atom": 43, "magnetic_order": "none"}, "notes_on_the_results": {"notes": ["The parameters are for atoms at rest. Velocities are for the γ ray of 77.3 keV. The splitting has the sign of eQVzz, for the ground level's tabulated quadrupole moment Q of +547 mb (Stone, IAEA, INDC(NDS)-0833, 2021).", "At Au the isomer shift comes out as +4.00 mm/s.", "By Löwdin's projections in the DFT code, Au's d orbitals hold 9.67 electrons, and dxy + dx²−y² − (dxz + dyz)/2 − dz² is −0.05, with z along the axis of Vzz. These counts move charge from anions to cations, so they compare only between sites with like neighbours, and to about 0.03 electron. A positive imbalance makes Vzz more positive, but uneven p orbitals, which aren't counted, often outweigh it.", "The isomer shift is against a source in Pt, from the density at the nucleus by a straight line that is fitted to the measured shifts of 12 sites. It misses those by nearly a fifth of their range, so the shift isn't given as a value."]}, "run_times": {"this_property": ["r²SCAN single point with electric field gradients (16 atoms, 450 k-points): 2.6 min on 4 vCPUs (Intel Xeon).", "r²SCAN single point with electric field gradients on a coarser k-mesh as a check (16 atoms, 192 k-points): 4.0 min on 4 vCPUs (Intel Xeon).", "r²SCAN single point (16 atoms, 192 k-points): 19 s on 16 vCPUs (AMD EPYC).", "Together these used 31 vCPU-minutes."]}}